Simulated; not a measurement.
{"formula": "Rb2UZrO6", "space_group": "Fm-3m", "property": "band gap", "method": {"name": "HSE06, without phonons or spin–orbit coupling, but for the values that name the coupling", "program": "dft", "known_error": "In our three tests on gaps that end in an empty f level, HSE06 without spin–orbit coupling lay 0 to 1.1 eV above the measured optical gap."}, "notes": ["The change that spin–orbit coupling makes to the gap is from HSE06 made self-consistent with it."], "structure": {"cell": {"a": 8.45}, "sites": [["Rb", "8c", 0.25, 0.25, 0.25], ["U", "4a", 0, 0, 0], ["Zr", "4b", 0.5, 0.5, 0.5], ["O", "24e", 0.2486, 0, 0]], "relaxed_in": "r²SCAN", "starting_structure": "a calculated one from the Alexandria database"}, "values": {"band_gap_eV": 3.77, "gap_type": "direct", "valence_top_at": "Γ", "conduction_bottom_at": "Γ", "least_direct_gap_eV": 3.77, "band_gap_with_spin_orbit_eV": 3.45, "gap_type_with_spin_orbit": "indirect", "least_direct_gap_with_spin_orbit_eV": 3.52}, "ground_state": {"method": "r²SCAN", "program": "dft", "energy_above_hull_meV_per_atom": 30, "band_gap_eV": 2.24, "band_gap_with_spin_orbit_eV": 1.94, "magnetic_order": "none"}, "run_times": {"this_property": ["HSE06 single point with band energies, 2 runs (10 atoms, bands at 2 k-points): 18 s (3×3×3 k-mesh) and 40 s (4×4×4 k-mesh) on 16 vCPUs (Intel Xeon).", "HSE06+SOC single point with band energies (10 atoms, 3×3×3 k-mesh, bands at 2 k-points): 67 s on 16 vCPUs (Intel Xeon).", "Together these used 33 vCPU-minutes."]}}